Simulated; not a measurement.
{"formula": "Na3Ca2ZrO6", "space_group": "C2/m", "property": "Bader charges", "method": {"name": "r²SCAN, with Bader's analysis of the density", "program": "our DFT code", "known_error": "In our tests on over 100 crystals, our DFT code's and VASP's mean charges of an element differed by 0.01 e in the median, and by about 0.3 e at most, in perchlorates, where our DFT code's match a calculation with all the electrons."}, "notes": ["A Bader charge is not an oxidation state: in a salt it's usually smaller, and in an alloy it also counts how the atoms share the space.", "Our own script averages the atoms' charges, and gives any maximum of the density on a bond between two like atoms of a non-metal or metalloid to those atoms.", "Electrons between the atoms, as in an electride, count as an atom's unless the density has a maximum there.", "The remaining notes are on the crystal's structure and ground state.", "r²SCAN can give a metal moments that are too large, or that the real one lacks, and can choose the wrong order."], "caution": "The crystal's structure or ground state is in some doubt; see the notes after the results.", "structure": {"cell": {"a": 5.82, "b": 10.075, "c": 5.763, "beta": 109.88}, "sites": [["Na", "2a", 0, 0, 0], ["Na", "4g", 0, 0.3326, 0], ["Ca", "4h", 0, 0.1671, 0.5], ["Zr", "2d", 0, 0.5, 0.5], ["O", "4i", 0.2666, 0, 0.7131], ["O", "8j", 0.225, 0.3476, 0.7171]], "relaxed_in": "r²SCAN", "starting_structure": "a calculated one from the Alexandria database"}, "values": {"mean_charges_e": {"Na": 0.86, "Ca": 1.53, "Zr": 2.58, "O": -1.37}, "mean_basin_volumes_Å3": {"Na": 8.4, "Ca": 11.5, "Zr": 10.2, "O": 16.8}}, "ground_state": {"method": "r²SCAN", "program": "our DFT code", "energy_above_hull_meV_per_atom": 71, "magnetic_order": "ferromagnetic", "kind_of_order_is_decided_in_this_method": false}, "notes_on_the_results": {"notes": ["The remaining notes are on the crystal's structure and ground state.", "The magnetic order is undecided, since the lowest states are too close to rank with confidence.", "The ground state's Fermi level lies about 0.2 eV below a gap of about 5.1 eV, with 1 hole between them for every 12 atoms. The crystal's carriers and moments are those of holes in its anions' p bands. A functional without exact exchange spreads such holes too far, and so can a hybrid on the same symmetric structure. A real crystal would probably trap them, on single anions or in bonds between two, and not be a magnetic metal."]}, "run_times": {"this_property": ["Our DFT code, r²SCAN single point with Bader charges (12 atoms, 648 k-points, spin-polarised): 31 s on 16 vCPUs (AMD EPYC)."]}}